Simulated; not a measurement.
{"formula": "LiNbAs2O7", "space_group": "P1", "property": "refractive index and optical absorption", "method": {"name": "r²SCAN by independent particles, moved to HSE06's gap, without excitons, local fields, phonons or spin–orbit coupling", "program": "dft", "known_error": "In our tests on 54 crystals with direct gaps over 1.2 eV, it missed the refractive index measured below the gap by 3% on average, while Abbe numbers were about a quarter too high, and absorption near the edge was often only half the measured."}, "notes": ["The onsets share the error of HSE06's gap. In our tests on 35 oxides of early transition metals to which it gave over 4 eV, HSE06's gap was always wider than the measured one, mostly an edge of absorption, by 1.0 eV on average.", "Coordinates of k are in the reciprocal axes of the conventional cell.", "The remaining notes are on the crystal's structure and ground state.", "In a wide-gap oxide of Ti, V, Nb, Ta, Mo or W, the gap in r²SCAN is typically 0 to 15% below the measured edge of absorption, by our tests."], "values": {"refractive_index_at_long_wavelengths": 1.93, "electronic_permittivity": 3.73, "refractive_index_at_589_nm": 1.98, "refractive_index_at_589_nm_by_polarisation": {"at 42° from b": 1.87, "at 26° from a": 2.0, "at 47° from c": 2.06}, "birefringence_at_long_wavelengths": 0.162, "birefringence_at_589_nm": 0.188, "abbe_number": 26, "onset_of_direct_absorption_at_1_per_μm_eV": 4.33, "onset_above_band_gap_eV": 0.03, "onset_of_direct_absorption_at_10_per_μm_eV": 4.37, "direct_absorption_at_589_nm_per_μm": 0, "efficiency_of_an_ideal_solar_cell_0.5_μm_thick_by_direct_absorption_percent": 0.0}, "structure": {"cell": {"a": 5.055, "b": 5.184, "c": 6.157, "alpha": 109.6, "beta": 100.72, "gamma": 98.46}, "sites": [["Li", "1a", 0, 0, 0], ["Nb", "1a", 0.6222, 0.1454, 0.419], ["As", "1a", 0.1133, 0.7412, 0.5537], ["As", "1a", 0.466, 0.5383, 0.96], ["O", "1a", 0.2137, 0.705, 0.8228], ["O", "1a", 0.3211, 0.1767, 0.2532], ["O", "1a", 0.3975, 0.8043, 0.4601], ["O", "1a", 0.6309, 0.4143, 0.732], ["O", "1a", 0.7106, 0.8586, 0.133], ["O", "1a", 0.8906, 0.4387, 0.3637], ["O", "1a", 0.9639, 0.0148, 0.636]], "relaxed_in": "r²SCAN", "starting_structure": "a calculated one from the Alexandria database"}, "ground_state": {"method": "r²SCAN", "program": "dft", "energy_above_hull_meV_per_atom": 50, "magnetic_order": "none"}, "notes_on_the_results": {"notes": ["Every transition is moved up by 0.94 eV, which makes the least direct gap 4.33 eV, as in HSE06. The band gap in HSE06 is 4.29 eV, and without phonons nothing is absorbed between the two.", "The transition across r²SCAN's least direct gap, at a point near k = (0.09, 0.37, −0.31), is allowed: its Kane energy 2|p|²/m is 1.03 eV, as a mean over polarisations.", "Some polarisation reaches 1 per μm at 4.33 eV, and at 4.51 eV all of them do, a spread of 0.19 eV. The first polarisation lies at 48° from b and the last at 42° from a, 87° apart.", "Up to 11 eV, the mean ε₂, smoothed by 0.1 eV, has peaks of 2.9 at 4.7 eV and 4.3 at 6.6 eV."]}, "run_times": {"this_property": ["HSE06 single point with band energies (11 atoms, 45 k-points, bands at 9 k-points): 14 s on 16 vCPUs (AMD EPYC).", "r²SCAN single point with independent-particle optics (11 atoms, 120 k-points, 60-point k-mesh for the optics, 82 bands, k·p interpolation between the k-points): 84 s on 4 vCPUs (Intel Xeon).", "r²SCAN single point with independent-particle optics (11 atoms, 120 k-points, 1 k-point for the optics, 23 empty bands): 53 s on 4 vCPUs (Intel Xeon).", "Together these used 13 vCPU-minutes."]}}